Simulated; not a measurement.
{"formula": "Zr3Mn2In3", "space_group": "P-62m", "property": "optical response and colour of a metal", "method": {"name": "r²SCAN", "program": "dft", "known_error": "In our tests on 21 metals, its reflectance near 633 nm missed the measured one by 4 percentage points in the median, but by 19 to 28 in copper, TiN and AuAl₂, and in an earlier test by 38 in VN."}, "notes": ["The spectrum is that of independent particles, without local fields or spin–orbit coupling. The free electrons' damping isn't calculated, but taken as 0.1 eV. The transitions between bands are smeared by 0.1 eV, and their lifetimes, which would smooth peaks and dips, are left out.", "A reflectance is a flat surface's at normal incidence, and the colour is that of its mirror reflection in daylight. They and ε are means over polarisations. The film is free-standing and has that mean ε, and the sunlight is AM1.5G. The sphere is far smaller than the wavelength, and a value for a range is a mean over photon energy. The dip is the lowest clear local minimum from 390 to 750 nm, and its place is only rough.", "These are the figures of the magnetic order that is given, and can change much with that order. The plasma energy and colour can be far off if the moments are false.", "The lowest plasmon is taken as the first energy at which ε₁ rises through zero with an ε₂ under 2, or under 5 if that zero is sharp. The strongest peak of energy loss can lie far higher. Over 8 eV ε₁ often grazes zero, so the plasmon can be many eV wide, and another zero could have counted. Its energy hasn't been tested against measurement.", "The remaining notes are on the crystal's structure and ground state.", "r²SCAN can give a metal moments that are too large, or that the real one lacks, and can choose the wrong order."], "structure": {"cell": {"a": 7.404, "c": 3.429}, "sites": [["Zr", "3f", 0.417, 0, 0], ["Mn", "2d", "1/3", "2/3", 0.5], ["In", "3g", 0.7621, 0, 0.5]], "relaxed_in": "r²SCAN", "starting_structure": "a calculated one from the Alexandria database"}, "values": {"unscreened_plasma_energy_of_free_electrons_eV": 3.16, "least_unscreened_plasma_energy_over_polarisations_eV": 2.33, "polarisation_of_plasmon_and_onset": "along c", "lowest_plasmon_eV": 14.28, "interband_onset_eV": null, "reflectance_percent": {"450 nm": 47, "550 nm": 49, "633 nm": 53, "650 nm": 55}, "permittivity_at_633_nm": {"ε1": -0.79, "ε2": 17}, "dip_in_reflectance": {"wavelength_nm": 420, "reflectance_percent": 46}, "interband_ε2": {"0.5 eV": 46, "0.75 eV": 45, "1 eV": 39, "1.25 eV": 28, "1.5 eV": 30, "2 eV": 17, "3 eV": 15, "5 eV": 8.7}, "plasmonic_quality_−ε1/ε2_at_633_nm": 0.04, "colour_CIELAB": {"L*": 76, "a*": 0, "b*": 2, "C*": 2}, "sunlight_absorbed_by_an_opaque_piece_percent": 44, "daylight_through_a_10_nm_film_percent": 25, "width_of_hyperbolic_range_eV": 0.0, "absorption_of_a_small_sphere_in_water_um2_per_um3": {"400 to 700 nm": 15, "700 to 1350 nm": 4.7}, "mean_interband_ε2_from_800_to_2500_nm": 37}, "ground_state": {"method": "r²SCAN", "program": "dft", "energy_above_hull_meV_per_atom": 48, "magnetic_order": "ferromagnetic"}, "notes_on_the_results": {"notes": ["The free electrons' plasma energy is 3.16 eV (2.3 across c and 4.4 along c). The plasmon is given for light polarised along c, where the crystal conducts best. That polarisation's ε₁ first rises through zero at 1.09 eV, but with an ε₂ of 24 that is too damped to count as a plasmon. The lowest zero that is sharp, or has little loss, is the plasmon at 14.28 eV.", "For light polarised along c, the ε₂ of the transitions between bands is already over 1 at 0.3 eV, the lowest energy that is looked at, so no onset is given. A clear window, in which it stays under 1 just above the plasmon, is looked for only where the plasmon lies under 5 eV.", "At 633 nm, by axis, ε is 0.32 + 19i across c and −3.0 + 15i along c.", "The absorption of a small sphere of it in water has no strong, clear peak between 0.5 and 5 eV, but rises to 60 μm² per μm³ by 5 eV. The sphere's plasmon needs ε₁ near −3.5 and a small ε₂.", "From 0.3 eV, the lowest energy that is looked at, to 1.03 eV, ε₁ is negative for one polarisation and positive for another, and that is the widest of several such stretches. But to count as hyperbolic it has to be larger in size than ε₂ in both, and no such range is 0.05 eV wide. Within that stretch it comes nearest at 0.83 eV, where ε is 21 + 48i across c and −19 + 43i along c."]}, "run_times": {"this_property": ["r²SCAN single point with independent-particle optics (8 atoms, 686 k-points, 129 bands, k·p interpolation between the k-points, spin-polarised): 1.7 min on 4 vCPUs (AMD EPYC)."]}}